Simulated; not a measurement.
{"formula": "Ba2NpSnS6", "space_group": "P2_1/c", "property": "band gap", "method": {"name": "HSE06, without phonons or spin–orbit coupling", "program": "dft", "known_error": "We have no test on such magnets, and in our tests on four magnetic dioxides of actinides HSE06 missed the measured gap by 0.3 eV on average."}, "notes": ["The least direct gap is taken within one spin.", "Spin–orbit coupling, which is left out, splits a partly filled f shell, and may change this gap markedly.", "Coordinates of k are in the reciprocal axes of the conventional cell.", "The remaining notes are on the crystal's structure and ground state.", "A partly filled 5f shell has several states in r²SCAN, and a calculation can end in one that is up to 0.1 eV per atom above the lowest, with another gap and another ranking of the magnetic orders.", "The ground state's moments on neptunium are the spins alone, without the orbital moments that spin–orbit coupling brings. The real moments on neptunium, and their order, may be quite different, or they may vanish.", "r²SCAN puts the filled 5f levels of neptunium too high and the empty ones too low, so the real gap may be much wider than r²SCAN's.", "r²SCAN+rVV10 can choose the wrong magnetic order, or give one to a crystal that really has none."], "values": {"band_gap_eV": 1.85, "gap_type": "indirect", "valence_top_at": "zone-boundary point k = (0.5, 0, 0)", "conduction_bottom_at": "zone-boundary point k = (0.5, 0.5, −0.5)", "least_direct_gap_eV": 1.96, "least_direct_gap_at": "zone-boundary point k = (0.5, 0, 0)", "band_gap_with_spin_orbit_eV": null}, "structure": {"cell": {"a": 7.101, "b": 7.247, "c": 12.361, "beta": 124.75}, "sites": [["Ba", "4e", 0.2664, 0.0584, 0.7517], ["Np", "2a", 0, 0, 0], ["Sn", "2d", 0.5, 0, 0.5], ["S", "4e", 0.179, 0.0074, 0.2552], ["S", "4e", 0.2485, 0.6992, 0.0394], ["S", "4e", 0.3402, 0.2093, 0.0386]], "relaxed_in": "r²SCAN+rVV10", "starting_structure": "a calculated one from the Alexandria database"}, "ground_state": {"method": "r²SCAN+rVV10", "program": "dft", "energy_above_hull_meV_per_atom": 37, "band_gap_eV": 0.85, "band_gap_with_spin_orbit_eV": 0.79, "magnetic_order": "ferromagnetic"}, "notes_on_the_results": {"notes": ["Both edges belong to the majority spin.", "HSE06 with spin–orbit coupling isn't set up here for magnets. The change that the coupling makes in r²SCAN+rVV10 would leave a gap of 1.78 eV, but what it does to this partly filled shell there needn't hold in HSE06."]}, "run_times": {"this_property": ["HSE06 single point with band energies, 2 runs (20 atoms, 18 k-points, spin-polarised): 14 min (bands at 7 k-points) and 55 min (bands at 1 k-point) on 16 vCPUs.", "HSE06 single point with band energies (20 atoms, 18 k-points, bands at 7 k-points, spin-polarised): 11 min on 32 vCPUs (Intel Xeon).", "PBEsol+U single point, 2 runs (20 atoms, 4 k-points, spin-polarised): 12 to 80 s each on 4 vCPUs (AMD EPYC).", "PBEsol+U search for the lowest filling of the orbitals (20 atoms, 4 k-points, spin-polarised, light settings): 1.8 min on 4 vCPUs (AMD EPYC).", "Together these used 24 vCPU-hours."]}}